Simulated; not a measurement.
{"formula": "TiMoGa6", "space_group": "P4/mmm", "property": "optical response and colour of a metal", "method": {"name": "r²SCAN", "program": "dft", "known_error": "In our tests on 21 metals, its reflectance near 633 nm missed the measured one by 4 percentage points in the median, but by 19 to 28 in copper, TiN and AuAl₂, and in an earlier test by 38 in VN."}, "notes": ["The spectrum is that of independent particles, without local fields or spin–orbit coupling. The free electrons' damping isn't calculated, but taken as 0.1 eV. The transitions between bands are smeared by 0.1 eV, and their lifetimes, which would smooth peaks and dips, are left out.", "A reflectance is a flat surface's at normal incidence, and the colour is that of its mirror reflection in daylight. They and ε are means over polarisations. The film is free-standing and has that mean ε, and the sunlight is AM1.5G. The sphere is far smaller than the wavelength, and a value for a range is a mean over photon energy. The dip is the lowest clear local minimum from 390 to 750 nm, and its place is only rough.", "The lowest plasmon is taken as the first energy at which ε₁ rises through zero with an ε₂ under 2, or under 5 if that zero is sharp. The strongest peak of energy loss can lie far higher. Over 8 eV ε₁ often grazes zero, so the plasmon can be many eV wide, and another zero could have counted. Its energy hasn't been tested against measurement."], "values": {"unscreened_plasma_energy_of_free_electrons_eV": 2.44, "polarisation_of_plasmon_and_onset": "none, as they are those of the mean ε", "lowest_plasmon_eV": 15.73, "interband_onset_eV": null, "reflectance_percent": {"450 nm": 53, "550 nm": 54, "633 nm": 52, "650 nm": 52}, "permittivity_at_633_nm": {"ε1": 18, "ε2": 23}, "dip_in_reflectance": {"wavelength_nm": 650, "reflectance_percent": 52}, "interband_ε2": {"0.5 eV": 7.1, "0.75 eV": 19, "1 eV": 18, "1.25 eV": 20, "1.5 eV": 27, "2 eV": 23, "3 eV": 29, "5 eV": 19}, "colour_CIELAB": {"L*": 78, "a*": -1, "b*": -1, "C*": 1}, "sunlight_absorbed_by_an_opaque_piece_percent": 47, "daylight_through_a_10_nm_film_percent": 16, "width_of_hyperbolic_range_eV": 0.0, "absorption_of_a_small_sphere_in_water_um2_per_um3": {"400 to 700 nm": 6.8, "700 to 1350 nm": 2.3}, "mean_interband_ε2_from_800_to_2500_nm": 19}, "structure": {"cell": {"a": 3.75, "c": 8.588}, "sites": [["Ti", "1a", 0, 0, 0], ["Mo", "1d", 0.5, 0.5, 0.5], ["Ga", "1b", 0, 0, 0.5], ["Ga", "1c", 0.5, 0.5, 0], ["Ga", "4i", 0, 0.5, 0.2472]], "relaxed_in": "r²SCAN", "starting_structure": "a calculated one, made by putting other elements into a structure from the Materials Project or the Crystallography Open Database and relaxing it with the learned potential PET-OMat"}, "ground_state": {"method": "r²SCAN", "program": "dft", "energy_above_hull_meV_per_atom": 35, "magnetic_order": "none"}, "notes_on_the_results": {"notes": ["The free electrons' plasma energy is 2.44 eV (2.4 across c and 2.5 along c). The mean ε₁ first rises through zero at 0.38 eV, but with an ε₂ of 15 that is too damped to count as a plasmon. The lowest zero that is sharp, or has little loss, is the plasmon at 15.73 eV.", "Up to 8 eV, the mean ε₂ of the transitions between bands has local peaks of 32 at 1.6 eV and 30 at 3.1 eV. It is already over 1 at 0.3 eV, the lowest energy that is looked at, so no onset is given. A clear window, in which it stays under 1 just above the plasmon, is looked for only where the plasmon lies under 5 eV.", "At 633 nm, depending on the polarisation, it reflects 50% across c and 55% along c, a contrast of 5 points.", "The absorption of a small sphere of it in water has no strong, clear peak between 0.5 and 5 eV, but rises to 27 μm² per μm³ by 5 eV. The sphere's plasmon needs ε₁ near −3.5 and a small ε₂.", "From 3.70 eV to 4.68 eV, ε₁ is negative for one polarisation and positive for another. But to count as hyperbolic it has to be larger in size than ε₂ in both, and no such range is 0.05 eV wide. Within that stretch it comes nearest at 4.40 eV, where ε is −4.0 + 23i across c and 3.7 + 22i along c."]}, "run_times": {"this_property": ["r²SCAN single point with independent-particle optics (8 atoms, 486 k-points, 101 bands, k·p interpolation between the k-points): 57 s on 4 vCPUs (AMD EPYC)."]}}